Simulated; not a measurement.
{"formula": "Ca2SnGe2", "space_group": "P4/mbm", "property": "Mössbauer parameters", "of": {"nucleus": "119Sn"}, "method": {"name": "r²SCAN", "program": "dft", "known_error": "In our tests its isomer shifts missed 27 measured ones by 0.12 mm/s on average, and its splittings were typically a quarter off, and too large for tin(II)."}, "notes": ["The parameters are for atoms at rest. The splitting has the sign of eQVzz, for the excited nucleus's tabulated quadrupole moment Q of −132 mb (Stone, IAEA, INDC(NDS)-0833, 2021).", "The isomer shift is against CaSnO₃ or SnO₂, from the density at the nucleus by a straight line that is fitted to measured shifts. How well it ranks similar crystals hasn't been tested.", "Spin–orbit coupling is left out, which can move the gradients at and beside Sn. In our tests it moved some heavy elements' by next to nothing, and Bi's in Bi₂Se₃ by over half."], "values": {"sites": {"Sn": {"isomer_shift_mm_per_s": 2.36, "quadrupole_splitting_mm_per_s": 1.49, "Vzz_1e21_V_per_m2": -17.9, "asymmetry": 0, "Vzz_axis": "along c"}}}, "structure": {"cell": {"a": 7.415, "c": 4.457}, "sites": [["Ca", "4g", 0.1772, 0.6772, 0], ["Sn", "2b", 0, 0, 0.5], ["Ge", "4h", 0.381, 0.881, 0.5]], "relaxed_in": "r²SCAN", "starting_structure": "a calculated one from the Materials Project"}, "ground_state": {"method": "r²SCAN", "program": "dft", "energy_above_hull_meV_per_atom": 19, "magnetic_order": "none"}, "notes_on_the_results": {"notes": ["By Löwdin's projections, Sn's valence shell holds 1.49 s and 2.64 p electrons, of which the p orbital along the axis of Vzz holds 1.12 electrons, and the two across it 0.76 each on average. These counts move charge from anions to cations, so they compare only between sites with like neighbours, and to about 0.03 electron. They can explain a change of tens of percent in a gradient, but no smaller one. In a few test crystals an s electron was worth about +3.6 mm/s of shift, and a p electron −0.4."]}, "run_times": {"this_property": ["r²SCAN single point with electric field gradients (10 atoms, 1,620 k-points): 17 s on 16 vCPUs (AMD EPYC).", "r²SCAN single point with electric field gradients (10 atoms, 720 k-points): 19 s on 4 vCPUs (AMD EPYC).", "r²SCAN single point (10 atoms, 350 k-points): 14 s on 4 vCPUs (AMD EPYC).", "Together these used 6.7 vCPU-minutes."]}}